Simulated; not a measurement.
{"formula": "SrLaPt", "space_group": "Pmmn", "property": "one free layer's structure and bands, and the energy to peel it off the crystal", "method": {"name": "r²SCAN+rVV10", "program": "dft", "known_error": "In our tests its exfoliation energies lay within the wide scatter of measurements for three crystals and 35% under the one measurement for a fourth, and of gapless layers only graphene has been compared, whose work function it put 0.3 eV too low."}, "notes": ["Those differ slightly, which adds to the error of any difference between the runs, and can by itself fail a check.", "The layer's values leave out spin–orbit coupling.", "The layer was relaxed with about 14 Å of vacuum between its images, keeping its symmetry, and wasn't tested for distortions or unstable vibrations. Its cell is converged to about 0.3% by its stress, with any steps made between relaxations in fixed cells.", "The space group and the ground state are the bulk crystal's, as are the sizes of the errors in the later notes, though their warnings about the method hold for the layer too."], "caution": "Some of these results are doubtful; see the notes after them.", "structure": {"free_layer": {"layer_group_in_its_standard_setting": "pmmn", "cell": {"a": 4.421, "b": 5.696, "gamma": 90.0}, "columns": ["element", "x", "y", "height_Å"], "atoms": [["Sr", 0.25, 0.25, -3.209], ["Sr", 0.75, 0.75, 3.209], ["La", 0.75, 0.75, -0.799], ["La", 0.25, 0.25, 0.799], ["Pt", 0.75, 0.25, -1.187], ["Pt", 0.25, 0.75, 1.187]], "relaxed_in": "r²SCAN+rVV10"}, "bulk_crystal": {"origin_choice": 2, "cell": {"a": 4.409, "b": 5.789, "c": 8.595}, "sites": [["Sr", "2a", 0.25, 0.25, 0.1272], ["La", "2a", 0.25, 0.25, 0.5957], ["Pt", "2b", 0.25, 0.75, 0.6319]], "relaxed_in": "r²SCAN+rVV10", "starting_structure": "a calculated one from the Open Quantum Materials Database"}}, "values": {"exfoliation_energy_meV_per_Å2": 42.6, "exfoliation_energy_meV_per_atom": 181, "layer_band_gap_eV": 0.0, "layer_states_at_fermi_level_per_eV_per_atom": 0.61, "layer_work_function_eV": 2.35, "layer_magnetic_order": "none", "layer_thickness_between_outermost_nuclei_Å": 6.42, "layer_strain_when_freed_percent": {"least": -1.6, "greatest": 0.3}, "layer_spacing_in_the_crystal_Å": 8.6, "shortest_contact_between_layers_Å": 4.24}, "ground_state": {"method": "r²SCAN+rVV10", "program": "dft", "energy_above_hull_meV_per_atom": 36, "magnetic_order": "none"}, "notes_on_the_results": {"notes": ["The shortest contact between the crystal's layers is Sr–Sr, which may be partly a chemical bond, unlike those in the van der Waals crystals of our tests."]}, "run_times": {"this_property": ["r²SCAN+rVV10 single point, 3 runs (6 atoms, 1,040 k-points): 19 to 24 s each on 16 vCPUs (AMD EPYC), summing to 63 s.", "r²SCAN+rVV10 single point, 2 runs (6 atoms, 130 k-points, cell with vacuum): 28 to 30 s each on 4 vCPUs (AMD EPYC).", "r²SCAN+rVV10 single point, 2 runs (6 atoms, 130 k-points, spin-polarised, cell with vacuum): 60 to 64 s each on 16 vCPUs (AMD EPYC).", "r²SCAN+rVV10 relaxation in a fixed cell, 4 runs (6 atoms, 130 k-points, cell with vacuum): from 42 s (3 steps) to 65 s (5 steps) on 16 vCPUs (AMD EPYC), summing to 3.4 min.", "r²SCAN+rVV10 single point with band energies (6 atoms, 130 k-points, bands at 128 k-points, cell with vacuum): 26 s on 16 vCPUs (AMD EPYC).", "Together these used 1.9 vCPU-hours."]}}